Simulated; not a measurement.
{"fragment": "C2H2", "formula": "C2H2", "covered_by": "B*, 24 in the cell, or 23.3 a nm²", "face": "Ir(111)", "about": "Part of a network of reactions for the thermal atomic layer deposition of Ir on itself. The slab was cut from the crystal at rev-vdW-DF2's lattice (a = 3.859 Å), and is 11.1 Å thick, with its lowest 67% of atoms held. In rev-vdW-DF2's tests of this slab with Cl, CO and an adatom, a finer k-mesh than the energies' moved an energy of adsorption by up to 0.02 eV (1.0%), a wider cell (where the site was the same) by 0.05 eV (2.3%), and more held layers by 0.06 eV (2.9%), where the percentages are of those energies' mean size.", "method": "Plane-wave PAW DFT in our DFT code. rev-vdW-DF2 made the structures and vibrations, from starts that learned potentials proposed, and r²SCAN+rVV10, optB88-vdW and RPBE are single points on those structures. optB88-vdW is close kin to rev-vdW-DF2, so their agreement shows little. RPBE has no dispersion, so it binds large fragments too weakly, to the slab and to each other. A star marks what is adsorbed. Energies are electronic, with no zero-point energy unless they say so. PET-MAD ran with D3 dispersion. The slab is Ir96, with its lowest 64 atoms held, in a cell of 1.03 nm² by 27.5 Å, with a dipole correction. Its k-mesh is 2×2 shifted for structures and 3×3 shifted for energies, which are extrapolated from a Gaussian smearing of 0.2 eV. Each energy had a search for lower electronic states. rev-vdW-DF2's also tested for a magnet, and the other methods have spin only where it found one. In a bond or a structure the slab's atoms are marked (s) and the layer's (l), and z is from the slab's highest atom under the layer alone. Atoms count as bonded within 1.22 times the sum of their covalent radii plus 0.1 Å, and hollows of different stacking aren't told apart. Wavenumbers are with the slab held still, so by the reduced mass the stretch of a bond to one of its atoms is too low, by up to about half where that atom is much the lighter. The layer is held still too, so the stretch of a heavy atom's bond to one of its light atoms can be several times too low. The layer serves as the surface. Its atoms stay near their places in the lowest arrangement found in which all touch the slab, and none of the slab's moves by over about 1.8 Å. Each energy is taken against that layer alone. Whatever the equation names is added to the whole layer. Whether such a layer would form, or last at a process's temperature, isn't tested here.", "the_layer_alone_in_rev-vdW-DF2": {"copies_by_their_bonds": {"B to 3 Ir": 10, "B to 2 Ir": 8, "B to 1 Ir": 5, "no bond to the slab": 1}, "contacts_of_bonding_length_between_copies": {"B–B": 40}}, "known_errors": ["Against 9 binding energies of H, O and small molecules on Ru, Rh and Ir, derived from measurements, the mean absolute error was 0.33 eV (29% of the mean size) in rev-vdW-DF2, 0.49 (43%) in r²SCAN+rVV10, 0.33 (29%) in optB88-vdW and 0.29 (25%) in RPBE. In rev-vdW-DF2, all of them were too strong. RPBE's error is mostly that of NH₃ and two alkanes, which it binds too weakly or not at all. In rev-vdW-DF2, 7 differences between them of over 0.2 eV (0.61 on average) were 25% off, and 100% had the right sign. So rev-vdW-DF2 missed our pass mark (0.2 eV and 25%, with differences under 50% off and 85% right in sign). Trends between faces are barely tested. No measured case had a halogen, a precursor or a large ligand, or was on Mo or a compound.", "That check is of clean faces. Among spectators only two values were checked, water's binding among O on Ru and CO's barrier to burning among O on Rh (with 0.44 of a layer, against the measured 0.5), and the mean absolute error was 0.18 eV (20% of the mean size) in rev-vdW-DF2, 0.33 (37%) in r²SCAN+rVV10, 0.18 (21%) in optB88-vdW and 0.27 (30%) in RPBE. These are too few for a pass.", "A lower arrangement may exist. A fragment that is no step's reactant has seldom had such a start.", "Of 161 random states and tops on covered faces, a search twice as long from another seed found one lower by over 0.1 eV for 29 (18%), by 1.12 eV at most, and only a higher one for 25. It found one for 1 of the 2 that had none.", "In 14 random cases with no spin in the narrower cells, VASP's r²SCAN+rVV10 gave the saddles' heights over their two ends within 0.008 eV of this program's on average (1.0% of their mean size), and 0.04 eV at worst."], "search": "The learned potential PET-MAD relaxed 40 starts, and then 16 changes to the lowest. Another learned potential relaxed the lowest again, with more starts. DFT relaxed 3 of the proposed structures. The given state is from one that was taken from the path of a step.", "reaction": "C2H2(g) → C2H2*", "its_energy_eV": {"covered": {"rev-vdW-DF2": -4.13, "r²SCAN+rVV10": -4.41, "optB88-vdW": -3.89, "RPBE": -3.29, "range": "1.12 eV, 28% of their mean size (0.52 eV without RPBE)", "signs": "agree"}, "clean": {"rev-vdW-DF2": -3.06, "r²SCAN+rVV10": -3.38, "optB88-vdW": -2.89, "RPBE": -2.31}}, "rise_from_the_clean_face_eV": {"rev-vdW-DF2": -1.07, "r²SCAN+rVV10": -1.03, "optB88-vdW": -1.0, "RPBE": -0.98, "range": "0.09 eV, 9% of their mean size (0.07 eV without RPBE)", "signs": "agree"}, "in_rev-vdW-DF2": {"bonded": "C to 3 B; C to 2 B", "bonded_on_the_clean_face": "C to 2 Ir (×2)", "bonds_to_the_slab_Å": {"C1–B(l)": [1.63, 1.66, 1.83], "C3–B(l)": [1.52, 1.55]}, "own_bonds_Å": {"C1–H2": 1.09, "C1–C3": 1.55, "C3–H4": 1.09}, "bader_charge_e": -2.32, "bader_charges_e": {"C1": -1.16, "H2": 0.08, "C3": -1.31, "H4": 0.07}, "work_function_eV": {"the_layer_alone": 5.17, "with_it": 4.73}, "structure_Å": "C1 0.00 0.00 2.54; H2 -0.32 -0.51 3.45; C3 0.27 1.52 2.61; H4 0.34 2.04 3.57; B(l) 1.16 -0.66 1.60; B(l) -1.04 1.32 1.82; B(l) -0.70 -0.43 1.10; B(l) 0.71 1.94 1.21"}, "doubts": ["Some of these results are doubtful; see the notes after them."], "notes_on_the_results": {"doubts": ["C2H2* moves an atom of the slab or the layer by 1.09 Å, so it doesn't simply lie on the face as that was cut."]}, "run_times": ["a search for a fragment's layers with the learned potential PET-MAD (120 atoms): 2,383 s on 16 vCPUs (AMD EPYC).", "anneals by molecular dynamics, and relaxations with a learned potential, and not DFT (120 atoms): 101 s on one shared H100.", "relaxations with a learned potential, and not DFT, 2 runs (120 to 124 atoms): 3 to 19 s each on one shared H100.", "rev-vdW-DF2 relaxation of a slab in our DFT code, 8 runs (120 to 124 atoms): 115 to 358 s each on 16 vCPUs (AMD EPYC, Intel Xeon).", "rev-vdW-DF2 single point on a slab in our DFT code, with a search for lower electronic states, 4 runs (120 to 124 atoms): 58 to 1,526 s each on 16 vCPUs (AMD EPYC, Intel Xeon).", "a search for a fragment's poses with the learned potential PET-MAD (124 atoms): 683 s on 16 vCPUs (Intel Xeon).", "r²SCAN+rVV10 single point on a slab in our DFT code, with a search for lower electronic states, 2 runs (120 to 124 atoms): 257 to 259 s each on 16 vCPUs (AMD EPYC).", "optB88-vdW single point on a slab in our DFT code, with a search for lower electronic states, 2 runs (120 to 124 atoms): 72 to 343 s each on 16 vCPUs (AMD EPYC, Intel Xeon).", "RPBE single point on a slab in our DFT code, with a search for lower electronic states, 2 runs (120 to 124 atoms): 62 to 85 s each on 16 vCPUs (AMD EPYC, Intel Xeon).", "rev-vdW-DF2 force constants of an adsorbate by finite differences in our DFT code (124 atoms): 607 s on 16 vCPUs (AMD EPYC)."]}